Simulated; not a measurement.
{"formula": "Cr3Rh", "space_group": "Pm-3n", "property": "optical response and colour of a metal", "method": {"name": "r²SCAN", "program": "dft", "known_error": "In our tests on 21 metals, its reflectance near 633 nm missed the measured one by 4 percentage points in the median, but by 19 to 28 in copper, TiN and AuAl₂, and in an earlier test by 38 in VN."}, "notes": ["The spectrum is that of independent particles, without local fields or spin–orbit coupling. The free electrons' damping isn't calculated, but taken as 0.1 eV. The transitions between bands are smeared by 0.1 eV, and their lifetimes, which would smooth peaks and dips, are left out.", "A reflectance is a flat surface's at normal incidence, and the colour is that of its mirror reflection in daylight. They and ε are means over polarisations. The film is free-standing and has that mean ε, and the sunlight is AM1.5G. The sphere is far smaller than the wavelength, and a value for a range is a mean over photon energy. The dip is the lowest clear local minimum from 390 to 750 nm, and its place is only rough.", "These are the figures of the magnetic order that is given, and can change much with that order. The plasma energy and colour can be far off if the moments are false. Its magnetic order, with its orbitals, has less symmetry than the structure, and so adds to any difference between polarisations. Domains, or warmth, would average that part out.", "The lowest plasmon is taken as the first energy at which ε₁ rises through zero with an ε₂ under 2, or under 5 if that zero is sharp. The strongest peak of energy loss can lie far higher. Over 8 eV ε₁ often grazes zero, so the plasmon can be many eV wide, and another zero could have counted. Its energy hasn't been tested against measurement.", "The remaining notes are on the crystal's structure and ground state.", "r²SCAN puts the magnetic metals Cr, Fe and Co too low in energy beside many of their compounds, so one that has been made can seem unstable, most of all where that element is among its competing phases.", "r²SCAN can give a metal moments that are too large, or that the real one lacks, and can choose the wrong order."], "caution": "The crystal's structure or ground state is in some doubt; see the notes after the results.", "values": {"unscreened_plasma_energy_of_free_electrons_eV": 2.22, "polarisation_of_plasmon_and_onset": "in the direction in which the crystal conducts best", "lowest_plasmon_eV": 10.37, "interband_onset_eV": null, "reflectance_percent": {"450 nm": 58, "550 nm": 58, "633 nm": 57, "650 nm": 57}, "permittivity_at_633_nm": {"ε1": 4.9, "ε2": 28}, "dip_in_reflectance": {"wavelength_nm": 410, "reflectance_percent": 57}, "interband_ε2": {"0.5 eV": 110, "0.75 eV": 63, "1 eV": 50, "1.25 eV": 34, "1.5 eV": 36, "2 eV": 29, "3 eV": 23, "5 eV": 11}, "colour_CIELAB": {"L*": 81, "a*": 0, "b*": 0, "C*": 0}, "sunlight_absorbed_by_an_opaque_piece_percent": 39, "daylight_through_a_10_nm_film_percent": 14, "width_of_hyperbolic_range_eV": null, "absorption_of_a_small_sphere_in_water_um2_per_um3": {"400 to 700 nm": 9.6, "700 to 1350 nm": 3.6}, "mean_interband_ε2_from_800_to_2500_nm": 55}, "structure": {"cell": {"a": 4.747}, "sites": [["Cr", "6c", 0.25, 0, 0.5], ["Rh", "2a", 0, 0, 0]], "relaxed_in": "r²SCAN", "starting_structure": "a calculated one from the Materials Project"}, "ground_state": {"method": "r²SCAN", "program": "dft", "energy_above_hull_meV_per_atom": 142, "magnetic_order": "antiferromagnetic"}, "notes_on_the_results": {"notes": ["The free electrons' plasma energy is 2.22 eV (2.5 at 55° from a, 2.1 at 45° from c and 2.1 at 35° from a). The plasmon is given for light polarised in the direction in which the crystal conducts best. That polarisation's ε₁ first rises through zero at 0.20 eV, but with an ε₂ of 194 that is too damped to count as a plasmon. The lowest zero that is sharp, or has little loss, is the plasmon at 10.37 eV.", "For light polarised in the direction in which the crystal conducts best, the ε₂ of the transitions between bands is already over 1 at 0.3 eV, the lowest energy that is looked at, so no onset is given. A clear window, in which it stays under 1 just above the plasmon, is looked for only where the plasmon lies under 5 eV.", "At 633 nm, depending on the polarisation, the reflectance runs from 55 to 58%, a contrast of 3 points.", "The absorption of a small sphere of it in water has no strong, clear peak between 0.5 and 5 eV, but rises to 45 μm² per μm³ by 5 eV. The sphere's plasmon needs ε₁ near −3.5 and a small ε₂.", "From 2.37 eV to 3.12 eV, ε₁ is negative for one polarisation and positive for another, and that is the widest of several such stretches. But to count as hyperbolic it has to be larger in size than ε₂ in both, and no such range is 0.05 eV wide. Within that stretch it comes nearest at 2.50 eV, where ε is −6.3 + 36i at 55° from a and 3.8 + 24i at 35° from a.", "The order of its spins splits polarisations that the structure makes alike, so its contrast between polarisations and any hyperbolic range may owe something to that order, and aren't given as values.", "The remaining notes are on the crystal's structure and ground state.", "In its magnetic order, a distortion strains the crystal by up to 1.1%, which is averaged out in the structure that is given."]}, "run_times": {"this_property": ["r²SCAN single point with independent-particle optics (8 atoms, 864 k-points, 74 empty bands, spin-polarised): 46 min on 16 vCPUs (Intel Xeon)."]}}